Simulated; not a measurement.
{"formula": "Li5SbS", "space_group": "P4/mmm", "property": "effective masses", "method": {"name": "r²SCAN without spin–orbit coupling or phonons, as the bare bands' conductivity masses, averaged over each edge's carriers at 300 K", "program": "The DFT code and BoltzTraP2 26.3.1", "known_error": "In our tests against HSE06 with spin–orbit coupling, r²SCAN's mean masses were 8% off for the electrons of 12 semiconductors and 13% off for the holes of nine, which were mostly too light."}, "notes": ["A carrier's mass is the harmonic mean over directions.", "The distance to the next band is the least at one k-point, among the states within 0.1 eV of the edge.", "Spin–orbit coupling on its heavy atoms can change the masses markedly."], "caution": "The crystal's structure or ground state is in some doubt; see the notes after the results.", "structure": {"cell": {"a": 4.297, "c": 6.372}, "sites": [["Li", "1a", 0, 0, 0], ["Li", "4i", 0, 0.5, 0.2861], ["Sb", "1c", 0.5, 0.5, 0], ["S", "1b", 0, 0, 0.5]], "relaxed_in": "r²SCAN", "starting_structure": "a calculated one from the Materials Project"}, "values": {"electron_mass_mₑ": 0.46, "electron_masses_by_direction_mₑ": {"in the ab plane": 0.45, "along c": 0.5}, "electron_density_of_states_mass_mₑ": 0.46, "effective_density_of_conduction_states_at_300_K_per_cm3": 7.7e+18, "conduction_bottom_at": "M", "distance_to_the_next_conduction_band_eV": 0.23, "hole_mass_mₑ": 0.33, "hole_masses_by_direction_mₑ": {"in the ab plane": 0.22, "along c": 5.9}, "hole_density_of_states_mass_mₑ": 1.1, "effective_density_of_valence_states_at_300_K_per_cm3": 3e+19, "valence_top_at": "R", "distance_to_the_next_valence_band_eV": 1.36}, "ground_state": {"method": "r²SCAN", "program": "dft", "energy_above_hull_meV_per_atom": 56, "magnetic_order": "none"}, "notes_on_the_results": {"notes": ["The remaining notes are on the crystal's structure and ground state.", "Without spin–orbit coupling, a narrow gap in r²SCAN of a compound of Sb, Te, Hg or Tl can be too wide as well as too narrow."]}, "run_times": {"this_property": ["r²SCAN single point with band energies, 4 runs (7 atoms, 72 k-points): from 5 s (bands at 60 k-points) to 10 s (bands at 175 k-points) on 4 vCPUs (Intel Xeon), summing to 32 s.", "r²SCAN single point with band energies, 2 runs (7 atoms, 72 k-points, bands at 320 k-points): 4 to 8 s each on 16 vCPUs (Intel Xeon).", "BoltzTraP2, band interpolation and Boltzmann transport (7 atoms, 3 bands, 697 irreducible k-points): 30 s on 4 vCPUs (Intel Xeon).", "Together these used 7.3 vCPU-minutes."]}}